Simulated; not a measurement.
{"formula": "RbLiTcCl6", "space_group": "P-31c", "property": "magnetic ground state among collinear orders", "method": {"name": "r²SCAN+rVV10", "program": "dft", "known_error": "On insulators without a U in our tests, it told rightly whether a magnet has a net moment or is an antiferromagnet in 124 of 135, missed measured ordered moments by 0.4 μB on average, and gave an order to 9 of 22 that really have none. Its competing phases and elements may have used any of our builds. Put on one zero, their energies agreed within 0.13 meV per atom in nine of ten, but about one magnetic run in fifty ended in another state."}, "notes": ["The moments are spins alone, and a site's is that within a sphere whose radius is about 0.4 of its atom's shortest bond. That holds only a third to three quarters of a 4d or 5d ion's spin.", "Without a U, the gap in r²SCAN+rVV10 of a compound with moments on an open d shell can be several times too narrow.", "The nearest spins form triangles, whose three spins can't all be opposed. So a non-collinear order, which this search leaves out, may be lower."], "caution": "Some of these results are doubtful; see the notes after them.", "values": {"magnetic_order": "antiferromagnetic", "kind_of_order_is_decided_in_this_method": true, "net_moment_μB_per_formula_unit": 0.0, "site_moments_μB": {"Tc": [2.06, -2.06], "Cl": [0.05, -0.05]}, "list_of_orders": [{"order": "the ground state's order (spins opposed in 2/3 of the Tc–Tc pairs at 6.34 Å and 1/3 at 8.13 Å)", "energy_meV_per_magnetic_atom": -2.6}, {"order": "spins opposed in 2/3 of the Tc–Tc pairs at 6.34 Å and half at 8.13 Å", "energy_meV_per_magnetic_atom": -2.6}, {"order": "spins opposed in 2/3 of the Tc–Tc pairs at 6.34 Å and 2/3 at 8.13 Å", "energy_meV_per_magnetic_atom": -2.6}, {"order": "spins opposed in none of the Tc–Tc pairs at 6.34 Å and all at 8.13 Å", "energy_meV_per_magnetic_atom": -0.3}, {"order": "parallel spins", "energy_meV_per_magnetic_atom": 0}]}, "structure": {"cell": {"a": 6.338, "c": 14.512}, "sites": [["Rb", "2b", 0, 0, 0], ["Li", "2c", "1/3", "2/3", 0.25], ["Tc", "2d", "2/3", "1/3", 0.25], ["Cl", "12i", 0.0195, 0.3733, 0.6558]], "relaxed_in": "r²SCAN+rVV10", "starting_structure": "a calculated one from the Alexandria database"}, "ground_state": {"method": "r²SCAN+rVV10", "program": "dft", "energy_above_hull_meV_per_atom": 57}, "notes_on_the_results": {"notes": ["By their coarse meshes of k-points, the list's energies can be several meV off.", "Spins are opposed in 2/3 of the Tc–Tc pairs at 6.34 Å and in 1/3 at 8.13 Å. The spins form (100) layers 1.8 to 3.7 Å apart, two up and two down. With its spins parallel, the net moment is 3.00 μB per formula unit, which counts the spin outside the spheres too.", "This is the lowest state found from seven collinear starts. The list's distances and energies, per Tc, are from rougher runs with fewer k-points, on the structure relaxed from parallel spins. With the full k-points, and relaxed only where that promised a gain, this state lies 2.6 meV per Tc below parallel spins. Relaxing this order promised next to no gain, so its structure is the one to which the parallel start relaxed. The list leaves out further states, from −0.2 up."]}}